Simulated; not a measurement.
{"formula": "BaTe", "space_group": "Pm-3m", "property": "Bader charges", "method": {"name": "r²SCAN+rVV10, with Bader's analysis of the density", "program": "our DFT code", "known_error": "In our tests on over 100 crystals, our DFT code's and VASP's mean charges of an element differed by 0.01 e in the median, and by about 0.3 e at most, in perchlorates, where our DFT code's match a calculation with all the electrons."}, "notes": ["A Bader charge is not an oxidation state: in a salt it's usually smaller, and in an alloy it also counts how the atoms share the space.", "Our own script averages the atoms' charges, and gives any maximum of the density on a bond between two like atoms of a non-metal or metalloid to those atoms.", "The values leave out spin–orbit coupling.", "The remaining notes are on the crystal's structure and ground state.", "A real form can lie above another if it is made at high pressure or temperature. DFT can also misrank two forms, as r²SCAN puts rutile above anatase, and hcp Co above bcc.", "Without spin–orbit coupling, a narrow gap in r²SCAN+rVV10 of a compound of Sb, Te, Hg or Tl can be too wide as well as too narrow."], "structure": {"cell": {"a": 4.211}, "sites": [["Ba", "1a", 0, 0, 0], ["Te", "1b", 0.5, 0.5, 0.5]], "relaxed_in": "r²SCAN+rVV10", "starting_structure": "a calculated one from the Materials Project"}, "values": {"mean_charges_e": {"Ba": 1.38, "Te": -1.38}, "mean_basin_volumes_Å3": {"Ba": 28.6, "Te": 46.1}}, "ground_state": {"method": "r²SCAN+rVV10", "program": "our DFT code", "energy_above_hull_meV_per_atom": 140, "magnetic_order": "none"}, "notes_on_the_results": {"notes": ["The remaining notes are on the crystal's structure and ground state.", "The crystal lies 140 meV per atom above another structure of this formula, a measured one (COD 9008602) in space group Fm-3m."]}, "run_times": {"this_property": ["Our DFT code, r²SCAN+rVV10 single point with Bader charges (2 atoms, 500 k-points): 4 s on 4 vCPUs (AMD EPYC)."]}}